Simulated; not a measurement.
{"formula": "TiTe2", "space_group": "P-3m1", "property": "core-level shift in X-ray photoemission", "of": {"line": "Ti 2p", "reference": "titanium, in space group 194"}, "method": {"name": "r²SCAN without spin–orbit coupling, with a core electron lifted to the Fermi level on one atom in a supercell of 54 atoms, and the valence electrons relaxed (ΔSCF). Our own script subtracts the reference crystal's result", "program": "VASP 6.6.1", "known_error": "In our tests on 43 lines of metals it missed the measured shifts by 0.3 eV on average, and Pd's and Pt's in intermetallics were about 0.6 too high."}, "notes": ["A positive shift is a higher binding energy than the reference's. The initial-state part is from the level's depth in the ground state, and the screening part is positive where the hole is screened less well than in the reference. Satellites, vibrations and surfaces are left out.", "The level's depth is from the crystal's own cell, and the screening part from two runs of the supercell with the same settings, with the hole and without. There the hole's atom is a species of its own, and the others may have softer PAW files.", "The reference was calculated at its measured structure."], "caution": "The crystal's structure or ground state is in some doubt; see the notes after the results.", "values": {"binding_energy_from_the_fermi_level_eV": 454.64, "binding_energy_shift_eV": 0.84, "initial_state_part_eV": 1.03, "screening_part_eV": -0.19, "counted_from": "the Fermi level", "reference_counted_from": "the Fermi level"}, "structure": {"cell": {"a": 3.78, "c": 6.622}, "sites": [["Ti", "1a", 0, 0, 0], ["Te", "2d", "1/3", "2/3", 0.2565]], "relaxed_in": "r²SCAN+rVV10", "starting_structure": "a measured one from the Crystallography Open Database"}, "measured": ["The measured binding energy of the core level of its Ti atoms is 454.9 eV, for the 2p3/2 line, counted from the Fermi level, at room temperature, by x-ray photoemission, on a cleaved single crystal (Shkvarin et al., arXiv:1106.1737, 2011)."], "ground_state": {"method": "r²SCAN+rVV10", "program": "our DFT code", "energy_above_hull_meV_per_atom": 0, "magnetic_order": "none"}, "notes_on_the_results": {"notes": ["The remaining notes are on the crystal's structure and ground state.", "Only estimates put some other structures of this formula higher, so one may still be lower. They rest on stored DFT results in our DFT code's r²SCAN, shifted by a fit to the scale of our DFT code's r²SCAN+rVV10. Only the shift depends on structures that a learned potential relaxed."]}, "run_times": {"this_property": ["VASP, r²SCAN ground state with its core levels, 2 runs: 37 s (2 atoms, 6,776 k-points) and 91 s (3 atoms, 3,000 k-points) on 16 vCPUs (AMD EPYC).", "VASP, r²SCAN ΔSCF core-level binding energy from a ground state and a core-hole run, 2 runs: 8.3 min (36 atoms, 4×4×4 k-mesh) and 51 min (54 atoms, 18 k-points) on 16 vCPUs (AMD EPYC).", "Together these used 16 vCPU-hours.", "Its runs, timed or not, include those on its reference."]}}